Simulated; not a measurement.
{"film": "amorphous In–Si oxide (In:Si = 5:1)", "defect": "an oxygen vacancy", "series": "Oxygen vacancies in amorphous In–Si oxide (In:Si = 5:1), from site to site", "method": "Plane-wave PAW DFT in our DFT code, at the one k-point (¼, ¼, ¼) and at the film's own fixed lattice. r²SCAN found the structures, with the middle of a smooth cutoff at 330 eV in the searches and then at 540 eV. HSE06, DD-PBE0 and HISS are single points at those structures, at 510 eV. DD-PBE0 has 1/ε∞ = 0.274 of exact exchange, by the film's calculated ε∞, and HISS is a double range-separated hybrid. An even number of electrons was relaxed without spin, and then tested for a lower magnetic state in r²SCAN, but in the hybrids only at saddles with a narrow gap. \"HSE06, relaxed\" is no single point, but has each structure converged again in HSE06. At each charge DFT relaxed starting structures about the site, and for a full shell that stayed there a learned potential proposed more. The lowest form at the site was taken, which needn't be the lowest in the cell. Where hops were searched, it then settled, step by step, into any lower minimum that it reaches with its electrons kept, either over less than 0.2 eV or, if that minimum is no hop away, by a way no higher than its lowest hop. Values are for the settled form unless they say otherwise. A vacancy lies at that O site of the perfect film which is left over when all O are matched to those by the least movement, so it can move while trapped electrons stay on some of the same metals. An ionised one often settles at another site, and its main level then includes that move. Annealing, which wasn't done, would let an ionised one find lower sites and the glass close up further about it, and so raise its levels. Where no other start held two electrons, some moved metals or an O by 1 to 3 Å to make room for them, and how fast such a form arises is unknown. A formation energy has the Fermi level at the conduction edge, counts O from ½O₂ and H from ½H₂ at rest, and has Kumagai and Oba's correction for a charge's images. A level (q/q′) is the Fermi level at which those charges tie. Levels are counted from the same method's conduction edge in the perfect cell, with its atoms at rest, so a negative one is in the gap and a positive one in the band. That edge is at Γ, from a 2×2×2 mesh. Electrons that spread over more than a quarter of the atoms are the band's, and give no value. Atoms' shares and charges, lengths and harmonic wavenumbers are r²SCAN's. A free energy adds the ideal gas and three modes for each atom that comes or goes, and no other change in the film's vibrations or edges. To see whether the glass itself had relaxed, each full shell's form was undone, with any missing O put back in the best of up to 25 holes. A form one hop away wasn't, and may include such a gain. It's the end of one of the lowest few hops, and others may end lower. A metal counts as bonded to O and to H within 2.65 and 2.45 Å for In and 2.15 and 1.95 Å for Si. A bond to O is broken or made if it passes that by 0.15 Å on both sides. Coordinates are in Å from the O, the vacant site, the H or the middle of two H.", "film's_making": "The film is modelled by 6 cubic and periodic cells of 155 atoms, with no surface and no hydrogen of their own. They're fully oxidised (In at +3, Si at +4), so no cation dopes them, and they have no carriers. A learned potential cooled each from a melt, at 30 K/ps from 1,900 to 700 K, at no pressure. Its cations began mixed at random, and cells so small can't show whether they would separate. r²SCAN relaxed the cells to zero pressure, though a cube keeps a shear stress, mostly of 1 to 2 GPa, and aged them: it put a vacancy (neutral, and +2) or a proton at each O, or a hydride beside each metal atom, relaxed, undid that and relaxed again, and kept forms that were over 0.04 eV lower with no O–O or metal–metal bond. A wider search can still find lower ones. A sputtered or ALD film isn't made so, and its structure may differ.", "known_errors": "A random sample of defects was repeated, across some tens of amorphous oxides of In or Sn with various other cations. At the same structures, 34 r²SCAN levels differed in VASP by 0.03 eV, and 70 formation energies by 0.05 (root mean squares; 2 and 4% of the gap). From each method's conduction edge, 136 levels lay on average 0.53 eV higher in r²SCAN than in the RPA with G₀W₀'s edge, and 0.38 higher in HSE06 (20 and 14% of G₀W₀'s gap). DD-PBE0's and HISS's differed from the RPA's by 2 and 4% of it (root mean squares), though their gaps are 19 and 23% wider. None of those was a one-electron level, or that of a hydroxyl's own search. The following tests are of the same methods in amorphous In–Ga–Zn oxides, and not in this film. At 34 sites r²SCAN's search was repeated with twice the effort and another seed. Of their 60 forms, 49 kept their energy within 0.05 eV. Seven came out lower, by up to 0.4 eV (about 30% of r²SCAN's gap), and four higher, by up to 0.75. Forms in five compositions were relaxed again in cells eight times as large, in r²SCAN at the lower cutoff and with no new search. Some bare vacancies then gave their electrons to the band, and fell by 0.4 to 1.5 eV (30% of r²SCAN's gap or more), so the small cell can hold forms that a film wouldn't. They were all three neutral ones whose filled level lay within 0.3 eV of the conduction edge, three of 13 from there to 0.7, and seven of nine at +1 within 0.6, but none of 13 deeper forms. With electrons kept at the defect, 39 levels moved by 0.05 eV (root mean square; 4% of that gap), and 81 formation energies by 0.06, but 20 others, in which more than five atoms move over 0.5 Å, by 0.18 (15%). Where the ionised vacancy barely stays at its site, how far it settles depends on the search. ", "lab_check": "Nothing that this method gives for defects in this film has been checked against measurements. Against six measured amorphous oxides with Sn or Mg, HSE06's gaps were on average 31% too narrow, and HISS's and DD-PBE0's 12 and 15% off (root mean squares). What follows is of the same method in oxides of In, Ga and Zn alone. We found no measured thermodynamic level or formation energy of this defect in an amorphous film, so those and their trends with composition are unchecked. In crystalline ZnO, each method makes the vacancy deep, with no stable +1 charge, as is observed. Its filled level's depth there was 32% (1.0 eV) less than its absorption peak's energy in HSE06, which misses our bar of 0.8 eV, and 9 to 11% less in DD-PBE0 and HISS. With no bar set, 53 neutral vacancies' filled levels in amorphous InGaZnO₄ were compared with the mean optical depths of states in two sorts of transistor, which were put down to vacancies only by comparison with DFT. On average HSE06's were 17 and 31% too shallow, DD-PBE0's 36 and 13% too deep, and HISS's within 15%. HSE06's gap of amorphous InGaZnO₄ is 21% under measured ones, and DD-PBE0's and HISS's are 8 to 9% over.", "cell": {"atoms": "In50 Si10 O95", "side_Å": 12.6, "film's_density_g/cm³": 6.14}, "site": "cell 1, site 67 (In2Si), an O that was chosen at random, apart from its cell's others", "that_O_in_the_perfect_film": {"its_metals_(and_how_many_O_each_has)": "Si at 1.63 Å (4 O), In at 2.05 Å (6 O), In at 2.30 Å (5 O)", "Bader_charge_e": -1.5, "electron's_potential_energy_over_the_mean_at_O_eV": -0.36, "atoms_within_3.5_Å_xyz": "O 0.00 0.00 0.00; Si -0.18 -1.60 -0.26; In -0.20 0.88 1.84; In -0.41 0.24 -2.25; O 0.31 -1.64 -1.82; O -1.77 -1.90 -0.22; O 0.76 -2.55 0.66; O -0.81 2.22 -1.88; O 1.84 1.80 1.75; O -2.67 0.54 1.67; O 1.28 -0.45 2.91; O 1.50 0.99 -2.73; O -0.96 2.84 1.63"}, "cell's_gap_eV": {"r²SCAN": 1.48, "HSE06": 2.46, "DD-PBE0": 3.38, "HISS": 3.41, "HSE06, relaxed": 2.51}, "calculated_static_permittivity_in_the_correction": 13.7, "charges": [{"charge": "+2", "starting_structures": "21, of which 21 went to another place or bonding", "has_settled_at_another_O_site": {"its_metals_(and_how_many_O_each_has)": "In at 2.06 Å (5 O), In at 2.19 Å (5 O), In at 2.20 Å (5 O), In at 2.25 Å (6 O)", "Bader_charge_e": -1.26, "electron's_potential_energy_over_the_mean_at_O_eV": 0.1}, "from_the_chosen_site_Å": 3.21, "film's_change": {"furthest_move": "O by 3.13 Å", "move_over_0.5_Å": "3 O", "bonds_broken": "7 In–O", "bonds_made": "5 In–O and 1 Si–O"}, "atoms_within_3.5_Å_xyz": "O 0.47 1.60 -0.26; In -0.23 1.06 1.73; O 1.32 -1.31 -1.00; In 2.14 0.46 -0.56; O -1.14 -1.72 1.45; In -1.86 1.32 -1.24; In 0.47 -2.55 0.40; O -2.25 1.15 0.82; O 1.45 -1.27 2.14; O -1.17 0.38 -2.88; O -0.65 -2.23 -2.40", "formation_energy_eV": {"r²SCAN": 1.35, "HSE06": 1.36, "DD-PBE0": 2.17, "HISS": 2.31, "HSE06, relaxed": 1.44}, "of_which_the_images'_correction_in_r²SCAN_eV": 0.34}, {"charge": "+1", "starting_structures": "2, of which 1 gave electrons to the conduction band", "trapped_electrons": {"of_the_highest_filled_level": "Si with 3 O has 20% (and gains 0.53 e), In with 5 O has 16% (and gains 0.34 e)", "closest_of_those_metals": "Si–In at 2.74 Å, against 3.25 in the perfect film"}, "has_settled_at_another_O_site": {"its_metals_(and_how_many_O_each_has)": "Si at 1.64 Å (4 O), In at 2.06 Å (5 O), In at 2.15 Å (6 O)", "Bader_charge_e": -1.5, "electron's_potential_energy_over_the_mean_at_O_eV": -0.21}, "from_the_chosen_site_Å": 2.47, "film's_change": {"furthest_move": "O by 1.50 Å", "move_over_0.5_Å": "1 O and 1 Si", "bonds_broken": "2 In–O"}, "trapped_electrons'_Kohn–Sham_level_eV": {"r²SCAN": -1.08, "HSE06": -1.75, "DD-PBE0": -2.63, "HISS": -2.53, "HSE06, relaxed": -1.73}, "formation_energy_eV": {"r²SCAN": 4.76, "HSE06": 4.86, "DD-PBE0": 5.32, "HISS": 5.75, "HSE06, relaxed": 4.9}, "of_which_the_images'_correction_in_r²SCAN_eV": 0.09}, {"charge": "0", "starting_structures": "28, of which 6 gave electrons to the conduction band", "trapped_electrons": {"of_the_highest_filled_level": "In with 4 O has 18% (and gains 0.58 e), Si with 3 O has 17% (and gains 0.82 e)", "closest_of_those_metals": "In–Si at 2.58 Å, against 3.25 in the perfect film"}, "film's_change": {"furthest_move": "O by 0.99 Å", "move_over_0.5_Å": "1 O and 1 Si", "bonds_broken": "1 In–O"}, "atoms_within_3.5_Å_xyz": "Si -0.21 -1.35 0.25; O 0.74 -1.16 -1.07; In -0.14 0.77 1.71; In -0.37 0.00 -2.31; O -1.72 -1.58 -0.36; O -0.84 1.98 -1.80; O 0.59 -2.55 1.04; O 1.84 1.78 1.71; O 1.47 0.99 -2.79; O -0.99 2.74 1.59; O 1.44 -0.40 3.02; O -2.97 0.53 1.77", "trapped_electrons'_Kohn–Sham_level_eV": {"r²SCAN": -1.08, "HSE06": -1.77, "DD-PBE0": -2.64, "HISS": -2.46, "HSE06, relaxed": -1.84}, "formation_energy_eV": {"r²SCAN": 4.05, "HSE06": 3.82, "DD-PBE0": 3.87, "HISS": 4.21, "HSE06, relaxed": 3.83}, "a_lower_form_one_hop_away": {"hop": "the vacancy moves", "barrier_in_r²SCAN_eV": 1.69, "formation_energy_eV": {"r²SCAN": 2.07, "HSE06": 1.78, "DD-PBE0": 1.82, "HISS": 2.08, "HSE06, relaxed": 1.8}}}], "level_(+2/0)_from_the_conduction_edge_eV": {"r²SCAN": 1.35, "HSE06": 1.23, "DD-PBE0": 0.85, "HISS": 0.95, "HSE06, relaxed": 1.19}, "that_level_with_the_lower_forms_one_hop_away_eV": {"r²SCAN": 0.36, "HSE06": 0.21, "DD-PBE0": -0.18, "HISS": -0.11, "HSE06, relaxed": 0.18}, "stable_charge_at_the_conduction_edge,_before_any_hop": {"r²SCAN": "+2", "HSE06": "+2", "DD-PBE0": "+2", "HISS": "+2", "HSE06, relaxed": "+2"}, "those_methods_agree_on_it": true, "repeats": [{"method": "Exact exchange with RPA correlation in our DFT code, on r²SCAN's orbitals, with a screening cutoff of 200 eV and at the same k-point and structures. The program warns of so coarse a mesh, but in one InGaZnO₄ cell a 2×2×2 one moved a level and two barriers by under 0.01 eV (about 1% of a barrier). The gap and the edge are G₀W₀'s, on r²SCAN, with a 2×2×2 mesh and a screening cutoff of 100 eV, and the images' correction is r²SCAN's.", "cell's_gap_eV": 2.72, "level_(+2/0)_from_the_conduction_edge_eV": 0.81}], "notes": ["In DD-PBE0 and HISS, the other charge is the stable one after that hop."], "note_on_the_runs": "A run of rough relaxations has up to four, with the time of all and the steps of the longest.", "run_times": ["rough r²SCAN relaxations of a search, in our DFT code, 19 runs (154 to 155 atoms): 86 to 1,612 s each on 4 vCPUs (AMD EPYC, Intel Xeon).", "relaxations with a learned potential, and not DFT (154 atoms): 7 s on one shared H100.", "r²SCAN relaxation and single point, in our DFT code, 4 runs (154 to 155 atoms): 134 to 650 s each on 8 vCPUs (AMD EPYC).", "single points in HSE06, DD-PBE0, HISS, with the search for lower states, in our DFT code, 4 runs (154 to 155 atoms): 35 to 165 s each on one H100.", "HSE06 relaxation and single point, in our DFT code, 4 runs (154 to 155 atoms): 20 to 54 s each on one H100.", "the molecule O₂ in each method, in our DFT code (2 atoms): 195 s on 8 vCPUs (AMD EPYC).", "r²SCAN force constants by finite differences, in our DFT code (155 atoms): 220 s on 8 vCPUs (AMD EPYC).", "single point with r²SCAN, then GW, in our DFT code (155 atoms): 35 s on one H100.", "single point with r²SCAN, then the RPA, in our DFT code, 2 runs (154 atoms): 77 to 78 s each on one H100.", "single points in r²SCAN, HSE06, DD-PBE0, HISS, with the search for lower states, in our DFT code (155 atoms): 99 s on one H100.", "single points in HSE06, with the search for lower states, in our DFT code (155 atoms): 33 s on one H100."]}